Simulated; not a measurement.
{"material": "amorphous Al₈₀Y₁₂Sc₈ oxide", "family": "amorphous high-κ oxides", "design": {"base": "Al", "second": "Sc", "second_percent": 8, "third": "Y", "third_percent": 12, "fourth": null, "fourth_percent": 0, "nitrogen": 0}, "nominal_atomic_percent": {"Al": 32.0, "O": 60.0, "Sc": 3.2, "Y": 4.8}, "method": "One cell of this glass, which learned potentials quenched from the melt and DFT then relaxed. One cell's values scatter about the glass's. Springs kept the hot anions from pairing. So fast a quench leaves more disorder than a real glass has, and the composition may really crystallise or unmix. VASP then calculated the cells in r²SCAN+rVV10 at one k-point, without spin. A cell counts as relaxed if no force is over 0.15 eV/Å. A learned potential proposes how the ions follow a strain or a field, and directions in which it slides are pinned. That can leave one cell's modulus a fifth too high. The moduli are Voigt's averages, an upper bound. Neighbours are counted within 1.32 times the cation's usual distance to its three nearest anions, and their means are over the cations. The mean bond length averages each kind of bond's median. The formation energy is from the elements' crystals and molecules, whose runs had their own cutoff and k-meshes, with no correction. The electrons' responses are plain r²SCAN's. The spectrum is of independent electrons on a finer mesh, with the empty bands raised by HSE06's shift. Tauc's line is fitted where α is 30,000 to 200,000 per cm, and no gap is given where it ends well below the cells' lowest transitions. The index is at 633 nm, from ε∞ in a finite field, with that spectrum's dispersion.", "check_against_measurements": {"summary": "Against measurements on dense films and bulk glasses of oxides and oxynitrides, this method's mean error, and its root-mean-square error in a change, were: density 1% low and 5% (45 cases); Young's modulus 18% low and 21% (29 cases); index 1% high and 3% (34 cases); dielectric constant κ 3% low and 37% (76 cases); Tauc gap 13% low and 23% (31 cases, and 1 with no value). Over amorphous materials of all sorts, they were 1% high and 2% for 50 bond lengths, and 1% high and 13% for 53 coordination numbers. No formation energy or thermal conductivity was compared.", "properties": {"density": {"bar": "met", "least_change_taken_as_resolved": "12%"}, "Young's modulus": {"bar": "missed, with an error in a change of 21% (23% among films), against a bar of 11% and 64% for predicting no change", "least_change_taken_as_resolved": "26%"}, "refractive index": {"bar": "missed, with an error in a change of 4.1% among films, against a bar of 3.5% and 19% for predicting no change", "least_change_taken_as_resolved": "7%"}, "dielectric constant κ": {"bar": "missed, with an error in a change of 37% (45% among films), against a bar of 15% and 90% for predicting no change", "least_change_taken_as_resolved": "57%"}, "Tauc gap": {"bar": "missed, with an error in a change of 23%, against a bar of 9% and 39% for predicting no change", "least_change_taken_as_resolved": "26%"}, "mean bond length": {"bar": "missed, with an error in a change of 2.7% among films, against a bar of 2% and 22% for predicting no change", "least_change_taken_as_resolved": "4%"}, "mean coordination number": {"bar": "missed, with an error in a change of 13% (15% among films), against a bar of 10% and 69% for predicting no change", "least_change_taken_as_resolved": "17%"}}}, "atoms_in_the_cell": {"Al": 32, "O": 60, "Sc": 3, "Y": 5}, "density_g_per_cm3": 3.51, "youngs_modulus_gpa": 148.48, "mean_coordination": 4.975, "mean_bond_length_angstrom": 1.931, "formation_energy_ev_per_atom": -3.343, "static_dielectric_constant": 11.04, "refractive_index": 1.752, "tauc_gap_ev": 5.841, "bulk_modulus_gpa": 111.595, "shear_modulus_gpa": 58.08, "electronic_dielectric_constant": 3.014, "hse06_gap_between_levels_at_gamma_ev": 5.165, "failures": [], "structure_from_the_learned_potential": {"cubic_cell_side_angstrom": 10.432, "positions_angstrom": {"Al": [[0.022, 0.096, 9.665], [8.131, 1.837, 0.362], [4.373, 2.005, 6.154], [5.586, 5.882, 6.605], [2.33, 9.249, 0.721], [7.638, 6.83, 2.957], [1.254, 7.392, 9.219], [5.454, 5.108, 1.956], [7.105, 6.232, 9.397], [8.069, 7.138, 6.193], [2.881, 4.986, 4.954], [9.419, 5.488, 8.019], [4.949, 8.689, 9.834], [7.513, 1.487, 5.66], [2.79, 3.284, 7.746], [6.451, 3.651, 4.439], [10.178, 8.3, 1.828], [1.898, 6.434, 6.945], [10.109, 2.368, 7.371], [8.334, 1.668, 3.056], [2.655, 1.754, 0.061], [9.136, 8.721, 8.052], [8.89, 9.238, 4.621], [5.45, 0.828, 1.486], [1.696, 2.559, 5.19], [7.462, 0.941, 8.205], [4.525, 7.042, 4.029], [0.044, 2.6, 1.37], [1.488, 7.763, 4.163], [0.932, 4.33, 9.728], [8.583, 4.76, 1.017], [0.863, 0.36, 3.15]], "O": [[6.46, 7.748, 9.971], [10.317, 3.882, 8.339], [0.556, 6.988, 2.828], [8.077, 2.89, 4.321], [8.406, 7.835, 1.737], [9.07, 8.775, 6.318], [5.727, 3.606, 2.846], [9.712, 9.722, 0.752], [2.262, 3.115, 9.411], [6.449, 5.095, 5.328], [8.122, 0.372, 4.375], [2.006, 1.213, 4.139], [1.099, 7.976, 0.558], [4.496, 2.841, 7.776], [0.064, 4.298, 0.86], [8.674, 5.346, 9.706], [8.127, 7.633, 4.42], [3.58, 3.224, 5.073], [8.474, 3.041, 1.558], [2.487, 7.76, 7.927], [6.382, 7.452, 6.608], [0.05, 2.881, 5.741], [0.405, 6.472, 7.919], [3.061, 7.801, 3.281], [10.256, 9.335, 3.492], [8.961, 5.573, 6.273], [0.274, 8.911, 8.777], [9.836, 1.694, 10.355], [5.959, 2.277, 5.436], [8.375, 2.035, 7.151], [10.072, 1.563, 2.759], [2.438, 4.749, 6.917], [4.029, 0.276, 5.95], [3.609, 8.116, 0.377], [4.078, 6.248, 5.69], [1.791, 2.312, 1.454], [4.366, 1.9, 0.498], [6.709, 5.062, 0.596], [4.094, 4.707, 0.89], [4.503, 9.419, 8.319], [5.038, 8.668, 4.594], [5.686, 9.878, 0.493], [1.814, 5.803, 9.898], [8.542, 5.351, 2.723], [8.28, 10.009, 9.015], [7.334, 0.869, 1.679], [1.449, 6.322, 5.228], [3.696, 5.356, 3.338], [0.266, 0.845, 8.016], [1.985, 0.169, 10.005], [2.101, 9.973, 2.247], [4.59, 0.895, 2.969], [8.336, 7.138, 8.159], [5.888, 6.626, 2.818], [6.966, 2.014, 9.53], [5.933, 5.371, 8.313], [6.767, 0.218, 6.79], [1.872, 9.09, 5.288], [2.285, 1.928, 6.796], [1.55, 3.981, 4.011]], "Sc": [[3.526, 9.912, 4.044], [7.639, 9.208, 0.503], [5.401, 9.236, 6.524]], "Y": [[2.505, 6.305, 1.537], [9.906, 4.699, 4.491], [5.291, 3.666, 9.679], [3.504, 2.922, 2.813], [2.224, 9.964, 7.298]]}}, "structure_relaxed_by_dft": {"cubic_cell_side_angstrom": 10.436, "positions_angstrom": {"Al": [[0.03, 0.101, 9.669], [8.144, 1.833, 0.359], [4.371, 1.997, 6.162], [5.588, 5.885, 6.61], [2.329, 9.254, 0.727], [7.645, 6.83, 2.96], [1.257, 7.401, 9.221], [5.454, 5.106, 1.961], [7.115, 6.239, 9.404], [8.075, 7.141, 6.2], [2.892, 4.988, 4.956], [9.424, 5.497, 8.019], [4.953, 8.688, 9.84], [7.512, 1.487, 5.66], [2.79, 3.284, 7.752], [6.45, 3.646, 4.443], [10.179, 8.312, 1.828], [1.906, 6.436, 6.946], [10.102, 2.373, 7.377], [8.333, 1.676, 3.056], [2.66, 1.761, 0.058], [9.135, 8.734, 8.055], [8.882, 9.241, 4.624], [5.456, 0.827, 1.479], [1.703, 2.567, 5.194], [7.452, 0.939, 8.208], [4.532, 7.033, 4.028], [0.048, 2.599, 1.38], [1.49, 7.764, 4.16], [0.929, 4.337, 9.735], [8.593, 4.762, 1.022], [0.854, 0.356, 3.177]], "O": [[6.467, 7.752, 9.978], [10.316, 3.885, 8.344], [0.551, 6.998, 2.832], [8.076, 2.887, 4.333], [8.409, 7.836, 1.735], [9.07, 8.783, 6.32], [5.734, 3.597, 2.845], [9.708, 9.725, 0.741], [2.255, 3.119, 9.414], [6.435, 5.092, 5.328], [8.116, 0.372, 4.374], [2.013, 1.225, 4.136], [1.095, 7.982, 0.557], [4.498, 2.842, 7.785], [0.069, 4.301, 0.867], [8.69, 5.356, 9.716], [8.121, 7.636, 4.426], [3.584, 3.227, 5.078], [8.488, 3.039, 1.562], [2.487, 7.771, 7.924], [6.387, 7.454, 6.61], [0.061, 2.885, 5.75], [0.415, 6.468, 7.923], [3.066, 7.8, 3.285], [10.237, 9.344, 3.488], [8.969, 5.576, 6.271], [0.268, 8.914, 8.783], [9.851, 1.692, 10.364], [5.953, 2.27, 5.436], [8.374, 2.031, 7.153], [10.077, 1.567, 2.774], [2.433, 4.744, 6.913], [4.028, 0.268, 5.947], [3.607, 8.122, 0.376], [4.078, 6.257, 5.699], [1.795, 2.313, 1.452], [4.369, 1.905, 0.504], [6.718, 5.068, 0.604], [4.095, 4.713, 0.886], [4.51, 9.424, 8.324], [5.038, 8.664, 4.591], [5.686, 9.882, 0.489], [1.814, 5.811, 9.904], [8.547, 5.351, 2.73], [8.277, 10.018, 9.017], [7.333, 0.873, 1.68], [1.462, 6.326, 5.227], [3.718, 5.363, 3.341], [0.268, 0.849, 8.016], [1.99, 0.173, 10.016], [2.073, 9.962, 2.258], [4.587, 0.883, 2.962], [8.344, 7.142, 8.162], [5.896, 6.621, 2.822], [6.97, 2.012, 9.539], [5.945, 5.379, 8.317], [6.766, 0.215, 6.79], [1.852, 9.112, 5.268], [2.308, 1.926, 6.792], [1.562, 3.988, 4.007]], "Sc": [[3.53, 9.908, 4.038], [7.64, 9.213, 0.502], [5.395, 9.236, 6.525]], "Y": [[2.5, 6.301, 1.539], [9.927, 4.71, 4.483], [5.303, 3.676, 9.682], [3.506, 2.91, 2.814], [2.214, 9.974, 7.287]]}}, "run_times": ["melt and quench on the learned potential PET-MAD-S 1.6 (with VASP's single points, to correct its pressure), 6 runs (100 atoms): 5,912 to 10,667 s each on 4 vCPUs (AMD EPYC).", "r²SCAN+rVV10 relaxation in VASP, 6 runs (100 atoms): 298 to 486 s each on 16 vCPUs (AMD EPYC, Intel Xeon).", "r²SCAN response to a field in VASP, 4 runs (100 atoms): 882 to 1,524 s each on 16 vCPUs (AMD EPYC, Intel Xeon).", "r²SCAN+rVV10 force constants in VASP, 4 runs (100 atoms): 477 to 748 s each on 16 vCPUs (AMD EPYC).", "r²SCAN+rVV10 elastic constants in VASP, 6 runs (100 atoms): 839 to 1,272 s each on 16 vCPUs (AMD EPYC, Intel Xeon).", "HSE06 levels in VASP, 4 runs (100 atoms): 109 to 218 s each on 16 vCPUs (AMD EPYC, Intel Xeon).", "r²SCAN optical spectrum in VASP, 4 runs (100 atoms): 383 to 619 s each on 16 vCPUs (AMD EPYC, Intel Xeon)."]}